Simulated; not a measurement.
{"step": "SiH3N(CH3)2* → SiH2N(CH3)2* + H*", "covered_by": "acac*, 5 in the cell, or 3.4 a nm²", "abbreviations": {"acac": "acetylacetonate, C5H7O2"}, "face": "CoSi₂(111)", "about": "Part of a network of reactions for the thermal atomic layer deposition of CoSi2 on itself. The slab was cut from the crystal at rev-vdW-DF2's lattice (a = 5.349 Å), and is 10.7 Å thick, with its lowest 50% of atoms held and Si outermost. In rev-vdW-DF2 it had the lowest surface energy of 18 endings of 9 low-index faces that aren't polar, each in its smallest cell, at chemical potentials midway between those of the film's equilibria with its two neighbouring solids. In rev-vdW-DF2's tests of this slab with Cl, CO and an adatom, a finer k-mesh than the energies' moved an energy of adsorption by up to 0.02 eV (1.6%), a wider cell (where the site was the same) by 0.01 eV (1.2%), and more held layers by 0.09 eV (7.5%), where the percentages are of those energies' mean size.", "method": "Plane-wave PAW DFT in our DFT code. rev-vdW-DF2 made the structures and vibrations, from starts that learned potentials proposed, and r²SCAN+rVV10, optB88-vdW and RPBE are single points on those structures. optB88-vdW is close kin to rev-vdW-DF2, so their agreement shows little. RPBE has no dispersion, so it binds large fragments too weakly, to the slab and to each other. A star marks what is adsorbed. Energies are electronic, with no zero-point energy unless they say so. PET-MAD ran with D3 dispersion. The slab is Co48Si96, with its lowest 72 atoms held, in a cell of 1.49 nm² by 30 Å, with a dipole correction. Its k-mesh is 2×2 shifted for structures and 3×3 shifted for energies, which are extrapolated from a Gaussian smearing of 0.2 eV. Each energy had a search for lower electronic states. rev-vdW-DF2's also tested for a magnet, and the other methods have spin only where it found one. In a bond or a structure the slab's atoms are marked (s) and the layer's (l), and z is from the slab's highest atom under the layer alone. Atoms count as bonded within 1.22 times the sum of their covalent radii plus 0.1 Å, and hollows of different stacking aren't told apart. Wavenumbers are with the slab held still, so by the reduced mass the stretch of a bond to one of its atoms is too low, by up to about half where that atom is much the lighter. The layer is held still too, so the stretch of a heavy atom's bond to one of its light atoms can be several times too low. The layer's copies are spectators, and whatever the equation names is added to them. Every structure has that same count, which stay whole on the slab but are arranged anew, and its energy is taken against the layer alone, as its own search arranged it, which needn't be the lowest way. What is added can squeeze the spectators into the rest of a small cell, which can cost more than on a wide face at this coverage. Only a metal atom that is added, bare or in a complex, may bond to spectators, and not if one of its ligands is their like. Any other bond to one counts as another species, and so as another step. Whether such a layer would form, or last at a process's temperature, isn't tested here. Each reactant and product is at its lowest found, in a cell of its own with the whole layer. But SiH3N(CH3)2* was sought by landing the free molecule, so a lower form may lie behind a barrier. A path may pass through such a form, and the values still count from the given one.", "the_layer_alone_in_rev-vdW-DF2": {"copies_by_their_bonds": {"O to 1 Si (×2)": 5}}, "search": "The learned potential PET-MAD began 18 scans and 40 guesses with the bonds half made, tried tops in 112 further arrangements of the spectators, and refined the lowest. DFT tried 2 of its lowest paths, and a lower one may exist. Moves between sites, of the spectators too, are taken to be faster than the step.", "known_errors": ["Against 15 barriers of small molecules on Ru, Rh, Ir and NiAl, derived from measurements (three are those of functionals that match molecular beams, one of them RPBE), the mean absolute error was 0.41 eV (46% of the mean size) in rev-vdW-DF2, 0.50 (55%) in r²SCAN+rVV10, 0.35 (39%) in optB88-vdW and 0.16 (18%) in RPBE. On average rev-vdW-DF2 put the 7 from the gas 0.56 eV (77%) too low, the 5 splittings on the surface 0.29 eV (31%) too low and the 3 recombinations 0.28 eV (22%) too high. In rev-vdW-DF2, 29 differences between them of over 0.2 eV (0.87 on average) were 58% off, and 86% had the right sign. So rev-vdW-DF2 missed our pass mark (0.2 eV and 25%, with differences under 50% off and 85% right in sign). RPBE met it. Trends between faces are barely tested. No measured case had a halogen, a precursor or a large ligand, or was on Mo or a silicide.", "That check is of clean faces. Among spectators only two values were checked, water's binding among O on Ru and CO's barrier to burning among O on Rh (with 0.44 of a layer, against the measured 0.5), and the mean absolute error was 0.18 eV (20% of the mean size) in rev-vdW-DF2, 0.33 (37%) in r²SCAN+rVV10, 0.18 (21%) in optB88-vdW and 0.27 (30%) in RPBE. These are too few for a pass.", "A lower arrangement may exist. A fragment that is no step's reactant has seldom had such a start.", "It found one for 1 of the 2 that had none.", "In 14 random cases with no spin in the narrower cells, VASP's r²SCAN+rVV10 gave the saddles' heights over their two ends within 0.008 eV of this program's on average (1.0% of their mean size), and 0.04 eV at worst."], "outcome": "The top is a saddle that was converged on DFT's forces, with a negative curvature along its mode. DFT relaxations from its two sides gave the structures before and after it. Those could stop at 0.05 eV/Å, so either may be a shelf and no true minimum. The Si–H distance is already 1.91 Å in the minimum before this saddle, which is past what counts as a bond. DFT also followed that first stretch, and its top lies 0.42 eV lower in rev-vdW-DF2, though that is no converged saddle.", "top_above_the_reactants_eV": {"covered": {"r²SCAN+rVV10": 1.52, "optB88-vdW": 1.07, "RPBE": 2.96}, "clean": {"rev-vdW-DF2": 0.42, "r²SCAN+rVV10": 0.33, "optB88-vdW": 0.49, "RPBE": 0.5}}, "top_above_the_free_molecule_eV": {"covered": {"r²SCAN+rVV10": 1.18, "optB88-vdW": 0.62, "RPBE": 3.13, "signs": "agree"}, "clean": {"rev-vdW-DF2": -0.58, "r²SCAN+rVV10": -0.82, "optB88-vdW": -0.54, "RPBE": 0.57}}, "rise_of_the_top_from_the_clean_face_eV": {"r²SCAN+rVV10": 1.99, "optB88-vdW": 1.16, "RPBE": 2.56, "signs": "agree"}, "entrance": {"about": "A rough estimate of what it costs to get through the layer. PET-MAD pressed the molecule through the layer onto the slab and lifted it off in several ways, and DFT relaxed only the highest point of the lowest one or two, with the height of its centre held and springs that keep its bonds from stretching far, which can raise it. A point whose layer then moved by over 0.8 Å is passed over, so the easiest way in may be lower. It lay 2.0 Å from the slab. That is no saddle, it includes any rearranging of the layer, and the factor has no entropy. In rev-vdW-DF2 it takes 0.9 eV/Å to hold it there, so it's on a steep slope, and the top lies elsewhere. The layer moved by up to 0.4 Å in that relaxation, so a point further in may lie higher.", "above_the_free_molecule_eV": {"r²SCAN+rVV10": 0.6, "RPBE": 2.52, "signs": "agree"}, "°C": [200, 300, 400], "log10_Boltzmann_factor": {"rev-vdW-DF2": [-8.0, -6.6, -5.6], "r²SCAN+rVV10": [-6.4, -5.2, -4.5], "optB88-vdW": [-8.0, -6.6, -5.6], "RPBE": [-26.8, -22.1, -18.8], "range": [20.4, 16.9, 14.3], "range_without_RPBE": [1.6, 1.4, 1.1]}}, "rates": {"about": "By transition-state theory, at kT/h over the highest in free energy of the top and the two sides, with no tunnelling, diffusion or count of equivalent paths. Where two fragments meet, a constant is per site, and is to be multiplied by both coverages. The adsorbate's atoms vibrate harmonically on a rigid slab, with imaginary modes and those under 50 cm⁻¹ raised to that, which understates the entropy of what is loosely bound. They leave out the layer's own vibrations and the entropy of its arrangements. The products apart have no energy here, so no rise to them is counted.", "°C": [200, 300, 400], "forward": {"rev-vdW-DF2_zero_point_change_to_the_top_eV": 0.01, "rev-vdW-DF2_prefactor_over_the_top_at_300_°C_per_s": "3.8e+09", "log10_rate_constant_per_s": {"rev-vdW-DF2": [-2.4, -0.4, 1.0], "r²SCAN+rVV10": [-6.6, -3.9, -1.9], "optB88-vdW": [-1.9, 0.0, 1.4], "RPBE": [-22.0, -16.6, -12.7], "range": [20.1, 16.6, 14.1], "range_without_RPBE": [4.7, 3.9, 3.3]}}, "from_the_gas": {"about": "Of an ideal gas that is trapped at every collision, and then either leaves or takes this step, on 15 sites a nm². It assumes a free way to where the path begins, which may be a ready hole in the layer, so the real chance may be orders of magnitude lower, as by the entrance's factor.", "collisions_per_site_and_s_at_10_Pa": [9300.0, 8500.0, 7800.0], "log10_chance_per_collision_if_the_way_in_is_free": {"rev-vdW-DF2": [-15.9, -14.3, -13.1], "r²SCAN+rVV10": [-20.0, -17.6, -16.0], "optB88-vdW": [-14.0, -12.7, -11.8], "RPBE": [-40.7, -34.8, -30.6], "range": [26.7, 22.1, 18.8], "range_without_RPBE": [6.0, 4.9, 4.2]}}}, "in_rev-vdW-DF2": {"apart": {"SiH3N(CH3)2*": "it lies clear of the slab", "H*": "H to 1 Co"}, "along_the_path": {"before": {"eV_against_the_top_on_the_structures_mesh": -0.42, "parting_Si10–H11_Å": 1.91, "bonded": "N to 1 Si; Si to 1 Co and 2 Si; H to 1 Co and 1 Si"}, "top": {"eV_against_the_top_on_the_structures_mesh": 0.0, "parting_Si10–H11_Å": 2.81, "bonded": "N to 1 Si; Si to 1 Co and 2 Si; H to 1 Co and 1 Si"}, "after": {"eV_against_the_top_on_the_structures_mesh": -1.24, "parting_Si10–H11_Å": 4.49, "bonded": "N to 1 Si; Si to 1 Co and 2 Si; H to 1 Co and 1 Si"}}, "at_the_top": {"bonds_to_the_slab_Å": {"N5–Si(s)": [1.95], "Si10–Co(s)": [2.23], "Si10–Si(s)": [2.64, 2.87], "H11–Si(s)": [1.67], "H11–Co(s)": [1.81]}, "own_bonds_Å": {"C1–N5": 1.46, "N5–C6": 1.48, "N5–Si10": 1.9, "Si10–H12": 1.49, "Si10–H13": 1.49}, "bader_charge_e": -0.58, "bader_charges_e": {"C1": 0.31, "N5": -1.51, "C6": 0.28, "Si10": 1.96}, "work_function_eV": {"the_layer_alone": 2.62, "with_it": 2.42}, "wavenumbers_cm-1": "742i 146 157 186 224 244 276 302 327 346 387 467 526 565 693 796 846 913 939 1035 1078 1149 1151 1218 1291 1380 1399 1412 1427 1433 1458 2166 2180 2894 2901 2980 3024 3045 3150", "to_the_nearest_spectators_Å": ["H8–O(l) 2.26", "H2–C(l) 2.38", "Si10–O(l) 2.61"], "structure_Å": "C1 0.00 0.00 2.53; H2 -0.06 0.99 2.07; H3 -0.99 -0.47 2.47; H4 0.32 0.10 3.58; N5 0.99 -0.76 1.77; C6 1.13 -2.12 2.31; H7 1.34 -2.03 3.40; H8 0.22 -2.71 2.16; H9 1.97 -2.65 1.84; Si10 2.68 0.08 1.67; H11 3.16 -2.21 0.11; H12 2.19 1.46 1.98; H13 3.23 -0.48 2.93; Si(s) 0.88 -0.51 -0.17; Co(s) 3.27 -0.47 -0.42; Si(s) 4.58 1.56 0.09; Si(s) 4.83 -2.14 0.17; O(l) -1.99 -2.46 1.69; C(l) 0.25 3.25 2.74; O(l) 4.82 1.56 1.92"}}, "notes": ["SiH3N(CH3)2* is bound differently on the clean face (N to 1 Si), so the two faces' values are of unlike states.", "Some of the clean face's values are from a cell of another width.", "On the clean face, the saddle's mode hardly changes the reacting Si–H distance, so it's mainly another motion, such as a turn, a slide or an approach to the slab.", "The two faces' tops are bound in unlike ways, so their difference includes a change of path.", "In RPBE the reactant lies above the free molecule at this structure, so barriers and rates from that state mean little there."], "doubts": ["Some of these results are doubtful; see the notes after them."], "notes_on_the_results": {"doubts": ["SiH3N(CH3)2*, with the layer, moves an atom of the slab by about 0.91 Å, so it doesn't simply lie on the face as that was cut.", "In rev-vdW-DF2 1 of 5 starts of SiH3N(CH3)2* didn't stay as they were. The lowest of those became SiH2N(CH3)2* + H*, 0.90 eV above the given state, which may be short-lived.", "On PET-MAD 9 of 56 starts of SiH3N(CH3)2* broke up, so it may split where it reaches the slab, as most of those starts put it in a ready hole in the layer. Its state is only the lowest that stayed whole.", "H*, with the layer, moves an atom of the slab by about 1.4 Å, so it doesn't simply lie on the face as that was cut.", "The top, with the layer, moves an atom of the slab by about 1.02 Å, so it doesn't simply lie on the face as that was cut."]}, "run_times": ["a search for a fragment's layers with the learned potential PET-MAD (270 atoms): 12,859 s on 16 vCPUs (AMD EPYC).", "anneals by molecular dynamics, and relaxations with a learned potential, and not DFT (214 atoms): 112 s on one shared H100.", "relaxations with a learned potential, and not DFT (214 atoms): 5 s on one shared H100.", "rev-vdW-DF2 relaxation of a slab in our DFT code, 5 runs (214 atoms): 520 to 832 s each on 16 vCPUs (AMD EPYC).", "rev-vdW-DF2 single point on a slab in our DFT code, with a search for lower electronic states, 3 runs (214 to 227 atoms): 415 to 589 s each on 32 vCPUs (AMD EPYC, Intel Xeon).", "a search for a fragment's poses with the learned potential PET-MAD (157 atoms): 1,300 s on 16 vCPUs (Intel Xeon).", "a search for a step's saddles with the learned potential PET-MAD, 2 runs (157 to 227 atoms): 2,338 to 5,895 s each on 16 vCPUs (AMD EPYC).", "a search for a fragment's poses among spectators with the learned potential PET-MAD (227 atoms): 3,321 s on 16 vCPUs (Intel Xeon).", "rev-vdW-DF2 search for a saddle and its ends in our DFT code, with the learned potential PET-MAD choosing the steps, 2 runs (227 atoms): 1,168 to 2,623 s each on 16 vCPUs (Intel Xeon).", "r²SCAN+rVV10 single point on a slab in our DFT code, with a search for lower electronic states, 2 runs (214 to 227 atoms): 195 to 353 s each on 32 vCPUs (AMD EPYC, Intel Xeon).", "optB88-vdW single point on a slab in our DFT code, with a search for lower electronic states, 2 runs (214 to 227 atoms): 65 to 75 s each on 32 vCPUs (AMD EPYC).", "RPBE single point on a slab in our DFT code, with a search for lower electronic states, 2 runs (214 to 227 atoms): 63 to 69 s each on 32 vCPUs (AMD EPYC, Intel Xeon).", "rev-vdW-DF2 single point on a slab in our DFT code, with a search for lower electronic states (214 atoms): 122 s on 16 vCPUs (Intel Xeon).", "rev-vdW-DF2 force constants of an adsorbate by finite differences in our DFT code, 3 runs (227 atoms): 681 to 1,076 s each on 16 vCPUs (AMD EPYC)."]}